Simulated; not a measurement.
{"formula": "CrB", "space_group": "I4_1/amd", "property": "surface energy and work function", "of": {"face": "(1 1 2)", "termination": "B, with Cr at 0.16 Å beneath it as cut"}, "method": {"name": "r²SCAN on a slab", "program": "dft", "known_error": "In our r²SCAN tests on four faces of Fe and Ni, work functions were 0.25 to 1.0 eV too low, and Fe's mean surface energy matched measurement; other magnets' are untested."}, "notes": ["The slab was started in the crystal's magnetic order, and no other was tried at the face.", "The surface stress is rough: in our test on one face of a metal, it went from 0.8 to 1.9 N/m with the mesh and the thickness.", "The moments are sizes, for each element's outermost atoms, however deep those lie. Each is within a sphere whose radius is about 0.4 of its atom's shortest bond, so a change in that bond at the face changes the value by that alone.", "The cut breaks 42.2 Cr–Cr (2.63 to 2.91 Å), 36.2 Cr–B (2.15 to 2.19 Å) and 6.0 B–B (1.77 Å) bonds per nm², for the two new faces together.", "The slab is bare and stoichiometric. A learned potential (PET-OMat) chose its cut and starting positions, from which r²SCAN relaxed it. A reconstruction may have been missed, and no other thickness was tried."], "caution": "The crystal's structure or ground state is in some doubt; see the notes after the results.", "values": {"surface_energy_J_per_m2": 2.96, "work_function_eV": 5.06, "tensile_surface_stress_averaged_over_directions_N_per_m": 3.8, "outer_atoms_move_out_from_slab_middle_A": {"B": -0.03}, "moment_within_spheres_of_topmost_atoms_μB": {"Cr": 0.51}, "their_moment_within_spheres_in_the_crystal_μB": {"Cr": 0.45}}, "measured": ["Measured on CrB (Cmcm): work function 3 eV (thermionic emission).", "Measured on CrB (Cmcm): work function 3.02 eV (extrapolated to 0 K from linear high-temperature dependence)."], "structure": {"origin_choice": 2, "cell": {"a": 2.907, "c": 15.594}, "sites": [["Cr", "8e", 0, 0.25, 0.0724], ["B", "8e", 0, 0.25, 0.2174]], "relaxed_in": "r²SCAN", "starting_structure": "a calculated one from the Materials Project", "slab": {"atoms": 48, "thickness_A": 11.9, "surface_cell": {"a": 4.11, "b": 8.06, "gamma": 90.0}}}, "ground_state": {"method": "r²SCAN", "program": "dft", "energy_above_hull_meV_per_atom": 0, "magnetic_order": "antiferromagnetic", "kind_of_order_is_decided_in_this_method": false}, "notes_on_the_results": {"notes": ["The remaining notes are on the crystal's structure and ground state.", "The magnetic order is undecided, since the lowest states are too close to rank with confidence. DFT often gives a metal weak moments that the real one lacks, so this one's may not be real."]}, "run_times": {"this_property": ["The learned potential PET-OMat, screening and relaxations of candidate slabs, 4 runs: from 38 s (at most 96 atoms, 1 face) to 2.3 min (at most 96 atoms, 10 faces) on 16 vCPUs, summing to 4.5 min.", "r²SCAN relaxation in a fixed cell, 3 runs (spin-polarised, cell with vacuum): from 7.2 min (32 atoms, 81 k-points, 5 steps) to 44 min (64 atoms, 35 k-points, 5 steps) on 16 vCPUs, summing to 75 min.", "r²SCAN single point (48 atoms, 98 k-points, spin-polarised, cell with vacuum): 15 min on 32 vCPUs (Intel Xeon).", "r²SCAN single point, 5 runs (spin-polarised): from 57 s (16 atoms, 1,764 k-points) to 17 min (64 atoms, 70 k-points, cell with vacuum) on 16 vCPUs (AMD EPYC), summing to 25 min.", "Together these used 36 vCPU-hours.", "These runs were for 3 cuts of its faces together."]}}